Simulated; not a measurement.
{"formula": "LaCrTeO6", "space_group": "P-31c", "property": "surface energy and band edges", "of": {"face": "(0 0 0 1)", "termination": "half a plane of La, with 3 O at 1.52 Å beneath it as cut"}, "method": {"name": "r²SCAN+U (U = 1 eV on Cr) on a slab, with HSE06 for the band edges that are marked so", "program": "dft", "known_error": "Magnets with a gap are untested, and on ten faces of other crystals ionisation energies were on average 0.8 eV too low in r²SCAN and 0.4 eV off in HSE06, and up to 1.7 and 1.1 too low. No slab in those tests had a U."}, "notes": ["The slab was started in the crystal's magnetic order, and no other was tried at the face.", "The band edges are the crystal's own, and leave out the face's states in the gap.", "The moments are sizes, for each element's outermost atoms, however deep those lie. Each is within a sphere whose radius is about 0.4 of its atom's shortest bond, so a change in that bond at the face changes the value by that alone.", "The cut leaves half of one plane on each side, and a face that ends in a whole plane can have very different values.", "The cut breaks 12.9 La–O (2.45 Å) bonds per nm², for the two new faces together.", "With a U, the d or f electrons at a face may have several states, and no other was sought.", "The slab is bare and stoichiometric. A learned potential (PET-OMat) chose its cut and starting positions, from which r²SCAN+U relaxed it, with its middle held. A reconstruction may have been missed.", "The values leave out spin–orbit coupling.", "The remaining notes are on the crystal's structure and ground state.", "In our tests on oxides, the gap in r²SCAN with a U missed measured ones by 0.5 eV on average, and was about as often too wide as too narrow.", "r²SCAN+U can choose the wrong magnetic order, or give one to a crystal that really has none."], "caution": "Some of these results are doubtful; see the notes after them.", "values": {"surface_energy_J_per_m2": 1.41, "ionisation_energy_eV": 3.86, "electron_affinity_eV": 0.63, "ionisation_energy_hse06_eV": 4.72, "electron_affinity_hse06_eV": 0.22, "gap_at_face_eV": 2.35, "filled_surface_states_above_valence_top_eV": 0.44, "empty_surface_states_below_conduction_bottom_eV": 0.43, "tensile_surface_stress_averaged_over_directions_N_per_m": -1.5, "outer_atoms_move_out_from_slab_middle_A": {"La": -0.58}, "moment_within_spheres_of_topmost_atoms_μB": {"Cr": 2.38}, "their_moment_within_spheres_in_the_crystal_μB": {"Cr": 2.43}}, "structure": {"cell": {"a": 5.173, "c": 10.422}, "sites": [["La", "2b", 0, 0, 0], ["Cr", "2c", "1/3", "2/3", 0.25], ["Te", "2d", "2/3", "1/3", 0.25], ["O", "12i", 0.0089, 0.3757, 0.6462]], "relaxed_in": "r²SCAN+U (U = 1 eV on Cr)", "starting_structure": "a calculated one from the Materials Project", "slab": {"atoms": 72, "thickness_A": 20.8, "surface_cell": {"a": 5.17, "b": 8.96, "gamma": 90.0}}}, "ground_state": {"method": "r²SCAN+U", "program": "dft", "energy_above_hull_meV_per_atom": 0, "magnetic_order": "antiferromagnetic"}, "notes_on_the_results": {"notes": ["The lowest of the face's empty states lies only 1.07 eV under the vacuum level, and so may reach well outside the face."]}, "run_times": {"this_property": ["The learned potential PET-OMat, first guess at the structure, which DFT may not use (36 atoms): 10 s on 4 vCPUs (Intel Xeon).", "The learned potential PET-OMat, screening and relaxations of candidate slabs, 4 runs: from 92 s (at most 96 atoms, 1 face) to 18 min (at most 200 atoms, 9 faces) on 16 vCPUs, summing to 25 min.", "r²SCAN+U relaxation in a fixed cell, 6 runs (8 k-points, spin-polarised, cell with vacuum): from 62 s (36 atoms, 8 steps) to 5.8 min (108 atoms, 8 steps) on 16 vCPUs (AMD EPYC), summing to 17 min.", "r²SCAN+U single point, 12 runs (spin-polarised): from 13 s (36 atoms, 24 k-points) to 2.3 min (108 atoms, 8 k-points, cell with vacuum) on 16 vCPUs (AMD EPYC), summing to 10 min.", "r²SCAN+U single point with band energies, 5 runs (spin-polarised): from 9 s (36 atoms, 18 k-points, bands at 1 k-point) to 6.6 min (108 atoms, 8 k-points, bands at 22 k-points, cell with vacuum) on 16 vCPUs (AMD EPYC), summing to 16 min.", "HSE06 single point with band energies (36 atoms, 18 k-points, bands at 5 k-points, spin-polarised): 93 s on 16 vCPUs (AMD EPYC).", "HSE06 single point, 2 runs (spin-polarised, cell with vacuum): 21 min (36 atoms, 6 k-points) and 63 min (72 atoms, 3 k-points) on 16 vCPUs (AMD EPYC).", "HSE06 single point (72 atoms, 6 k-points, spin-polarised, cell with vacuum): 1.7 h on 32 vCPUs (AMD EPYC).", "Together these used 95 vCPU-hours.", "These runs were for 3 cuts of its faces together."]}}